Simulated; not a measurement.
{"formula": "Mg5SeS4", "space_group": "I4/mmm", "property": "vacancy", "of": {"defect": "Mg vacancy", "site": ["Mg", "2a", 0, 0, 0], "charge": 0}, "method": {"name": "r²SCAN supercell, relaxed in a fixed cell", "program": "dft", "known_error": "In 25 pure metals the vacancy's energy was 0.3 eV from the measured one on average and up to 1.1 eV off, and five vacancies other than O's in compounds with a gap were 0.2 to 1.1 eV too low; no alloy or metallic compound was checked, and of magnetic compounds only two oxides, whose O vacancies were 0.3 and 0.9 eV too high."}, "notes": ["It is in a supercell of 90 atoms that repeats every 11.2 Å.", "In the compound the chemical potential of Mg is at most its element's, and wherever it is lower, the vacancy costs less by as much.", "Only the neutral defect was calculated, though in a crystal with a gap a charged one may cost less.", "An element's sites are numbered in the order in which the structure lists them.", "The remaining notes are on the crystal's structure and ground state.", "The gap in r²SCAN is typically 20 to 30% too narrow, by our tests."], "structure": {"cell": {"a": 3.722, "c": 26.274}, "sites": [["Mg", "2a", 0, 0, 0], ["Mg", "4e", 0, 0, 0.2003], ["Mg", "4e", 0, 0, 0.3964], ["Se", "2b", 0, 0, 0.5], ["S", "4e", 0, 0, 0.1018], ["S", "4e", 0, 0, 0.2989]], "relaxed_in": "r²SCAN", "starting_structure": "a calculated one from the Alexandria database"}, "values": {"formation_energy_with_its_atom_put_in_its_element_eV": 5.25, "the_same_with_no_atom_moved_eV": 5.45, "element_as": "hcp Mg (space group P6_3/mmc)", "change_of_net_moment_muB": 0.0}, "ground_state": {"method": "r²SCAN", "program": "dft", "energy_above_hull_meV_per_atom": 13, "magnetic_order": "none"}, "notes_on_the_results": {"notes": ["Of the sites that DFT relaxed, the cheapest is Mg1.", "Relaxing moves the nearest atoms: 4 Se by 0.04 Å inwards; 2 S by 0.12 Å outwards.", "The crystal's gap in r²SCAN is 3.22 eV, and the vacancy leaves 2.0 empty states about 0.1 eV above the valence band.", "A learned potential (PET-OMat) gave DFT its first guesses, and found no other low minimum by pushing the atoms around this vacancy. Eight further starting structures for DFT had a new bond between two of the vacancy's anions. Those gave no clearly lower form. Also relaxed: Mg3 from its first guess, 0.47 eV higher (its largest move is S's 0.11 Å); Mg3 from a starting structure with bonded anions, 0.47 eV higher (its largest move is Se's 0.78 Å and its shortest new contact is S–Se at 2.29 Å); Mg3 from a starting structure with bonded anions, 0.51 eV higher (its largest move is S's 0.88 Å and its shortest new contact is S–S at 2.14 Å); Mg2 from its first guess, 0.54 eV higher; Mg2 from a starting structure with bonded anions, 0.55 eV higher; Mg3 from a starting structure with bonded anions, 0.73 eV higher; Mg2 from a starting structure with bonded anions, 0.73 eV higher; Mg2 from a starting structure with bonded anions, 0.87 eV higher. A hybrid might put the form with bonded anions lowest, since a functional without exact exchange favours holes that are spread out. HSE with 34.5% exact exchange and spin–orbit coupling puts the Te–Te pair of CdTe's Cd vacancy 0.52 eV under the tetrahedral form (Kavanagh et al., arXiv:2103.00984)."]}, "run_times": {"this_property": ["The learned potential PET-OMat, relaxations of a supercell with a vacancy (89 atoms, 3 defect positions): 52 s on 16 vCPUs (AMD EPYC).", "r²SCAN relaxation in a fixed cell, 12 runs (9 k-points): from 20 s (90 atoms, 5 steps) to 87 s (89 atoms, 8 steps) on 16 vCPUs (AMD EPYC), summing to 11 min.", "r²SCAN single point, 26 runs (89 atoms, 9 k-points): from 13 s to 80 s (spin-polarised) on 16 vCPUs (AMD EPYC), summing to 22 min.", "r²SCAN single point (10 atoms, 81 k-points): 6 s on 4 vCPUs (AMD EPYC).", "Together these used 9.2 vCPU-hours.", "Its runs, timed or not, include those on the perfect crystal, but not any shared ones behind its element's energy."]}}